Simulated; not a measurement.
{"formula": "C12H12Br2CdN4O6", "space_group": "Fdd2", "property": "refractive index and optical absorption", "method": {"name": "r²SCAN+rVV10 by independent particles, moved to HSE06's gap, without excitons, local fields, phonons or spin–orbit coupling", "program": "dft", "known_error": "In our tests on 54 crystals with direct gaps over 1.2 eV, it missed the refractive index measured below the gap by 3% on average, while Abbe numbers were about a quarter too high, and absorption near the edge was often only half the measured."}, "notes": ["Local fields would lower the index and the absorption most for light polarised perpendicular to its chains.", "The onsets share the error of HSE06's gap. In our tests on 150 semiconductors to which it gave 1 to 4 eV, HSE06 missed the measured gap by 0.3 eV on average, and was up to about 1 eV too narrow in ionic ones.", "Coordinates of k are in the reciprocal axes of the conventional cell.", "The remaining notes are on the crystal's structure and ground state.", "The gap in r²SCAN+rVV10 is typically 20 to 30% too narrow, by our tests."], "values": {"refractive_index_at_long_wavelengths": 1.87, "electronic_permittivity": 3.51, "refractive_index_at_589_nm": 1.99, "refractive_index_at_589_nm_by_polarisation": {"along a": 1.91, "along b": 2.25, "along c": 1.79}, "birefringence_at_long_wavelengths": 0.341, "birefringence_at_589_nm": 0.465, "abbe_number": 7.7, "onset_of_direct_absorption_at_1_per_μm_eV": 3.23, "onset_above_band_gap_eV": 0.36, "onset_of_direct_absorption_at_10_per_μm_eV": 3.27, "direct_absorption_at_589_nm_per_μm": 0, "efficiency_of_an_ideal_solar_cell_0.5_μm_thick_by_direct_absorption_percent": 3.5}, "structure": {"cell": {"a": 15.563, "b": 56.585, "c": 3.888}, "sites": [["Cd", "8a", 0, 0, 0.0011], ["C", "16b", 0.0083, 0.2164, 0.577], ["C", "16b", 0.0215, 0.1745, 0.6287], ["C", "16b", 0.0224, 0.3047, 0.198], ["C", "16b", 0.0961, 0.4039, 0.6043], ["C", "16b", 0.0985, 0.1746, 0.4406], ["C", "16b", 0.1246, 0.4465, 0.574], ["O", "16b", 0.0138, 0.1338, 0.6609], ["O", "16b", 0.0767, 0.3456, 0.4615], ["O", "16b", 0.1074, 0.2366, 0.2548], ["N", "16b", 0.0165, 0.3473, 0.2595], ["N", "16b", 0.0813, 0.2167, 0.386], ["H", "16b", 0.0225, 0.2666, 0.1172], ["H", "16b", 0.0385, 0.4098, 0.4702], ["H", "16b", 0.0813, 0.305, 0.3453], ["H", "16b", 0.0678, 0.4488, 0.4176], ["H", "16b", 0.1297, 0.3909, 0.4463], ["H", "16b", 0.0767, 0.3942, 0.8347], ["Br", "16b", 0.0475, 0.0315, 0.4992]], "relaxed_in": "r²SCAN+rVV10", "starting_structure": "a measured one from the Crystallography Open Database"}, "ground_state": {"method": "r²SCAN+rVV10", "program": "dft", "energy_above_hull_meV_per_atom": 473, "magnetic_order": "none"}, "notes_on_the_results": {"notes": ["Every transition is moved up by 0.69 eV, which makes the least direct gap 2.87 eV, as in HSE06. That is also its band gap.", "The transition across r²SCAN+rVV10's least direct gap, at the zone-boundary point k = (1, 0, 0), is weak: its Kane energy 2|p|²/m is 0.04 eV, as a mean over polarisations (0.06 along a, 0.07 along b and 0.00 along c). Several states lie at each end, and the Kane energy is summed over those at one end. The first transition at that point whose mean Kane energy is 1 eV or more lies 0.62 eV higher.", "Direct absorption that is under 1 per μm, but can still matter in a thick piece, begins at the least direct gap of 2.87 eV.", "The polarisations' onsets lie close together: their spread, from where one reaches 1 per μm to where all do, is 0.02 eV.", "Up to 10 eV, the mean ε₂, smoothed by 0.1 eV, has 5 peaks, of which the lowest in energy and the most prominent are 6.1 at 3.4 eV, 3.5 at 5.1 eV, 3.0 at 6.3 eV and 2.6 at 7.9 eV.", "Sunlight (AM1.5G) offers 2.6 mA/cm² above the band gap of 2.87 eV, of which a film 500 nm thick on a mirror, with no reflection at its front, absorbs 1.5. With only the radiative loss of a perfect absorber with that gap, a film's efficiency would be 3.5%."]}, "run_times": {"this_property": ["HSE06 single point with band energies (74 atoms, 15 k-points, bands at 5 k-points): 81 s on 32 vCPUs (AMD EPYC).", "r²SCAN+rVV10 single point with independent-particle optics (74 atoms, 81 k-points, 345 bands, k·p interpolation between the k-points): 2.1 min on 16 vCPUs (AMD EPYC).", "r²SCAN+rVV10 single point with independent-particle optics (74 atoms, 81 k-points, 1 k-point for the optics, 99 empty bands): 87 s on 16 vCPUs (AMD EPYC).", "Together these used 1.7 vCPU-hours."]}}